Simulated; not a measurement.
{"formula": "HfMnFeAl", "space_group": "F-43m", "property": "plasma frequency and Fermi velocity", "method": {"name": "r²SCAN", "program": "The DFT code and BoltzTraP2 26.3.1", "known_error": "In our tests on 28 metals, its plasma frequencies missed the measured ones by 13% in the median and were mostly too high, most of all in the magnets Fe and FeSn, at 1.7 and 2.6 times the measured."}, "notes": ["BoltzTraP2 interpolated the bands from 44 irreducible k-points. The sums over the Fermi surface are at 300 K, without spin–orbit coupling. The plasma frequency is Drude's, unscreened. All electrons are taken to have one mean free path λ, which isn't calculated. Correlations that make electrons heavier are left out.", "These are the figures of the magnetic order that is given, and can change much with that order.", "The remaining notes are on the crystal's structure and ground state.", "r²SCAN puts the magnetic metals Cr, Fe and Co too low in energy beside many of their compounds, so one that has been made can seem unstable, most of all where that element is among its competing phases.", "r²SCAN can give a metal moments that are too large, or that the real one lacks, and can choose the wrong order."], "caution": "The crystal's structure or ground state is in some doubt; see the notes after the results.", "structure": {"cell": {"a": 6.2}, "sites": [["Hf", "4a", 0, 0, 0], ["Mn", "4c", 0.25, 0.25, 0.25], ["Fe", "4d", 0.75, 0.75, 0.75], ["Al", "4b", 0.5, 0.5, 0.5]], "relaxed_in": "r²SCAN", "starting_structure": "a calculated one from the Open Quantum Materials Database"}, "values": {"plasma_frequency_eV": 2.9, "rms_fermi_velocity_1e5_m_per_s": 4.13, "resistivity_times_mean_free_path_1e-16_ohm_m2": 26.6, "spin_polarisation_of_current_percent": 96}, "ground_state": {"method": "r²SCAN", "program": "dft", "energy_above_hull_meV_per_atom": 100, "magnetic_order": "ferrimagnetic"}, "notes_on_the_results": {"notes": ["The mean plasma frequency is 2.87 eV for the majority spin and 0.41 eV for the minority spin, which add in squares. In these sums the two spins have 0.22 and 0.06 states per eV and atom, with root-mean-square velocities of 4.65 and 1.21 × 10⁵ m/s. With one relaxation time, the current's spin polarisation is 96%, in favour of the majority spin.", "The remaining notes are on the crystal's structure and ground state.", "In its magnetic order, a distortion shifts atoms by up to 0.01 Å, which is averaged out in the structure that is given."]}, "run_times": {"this_property": ["r²SCAN single point with band energies, 3 runs (16 atoms, 500 k-points, spin-polarised): from 35 s (bands at 44 k-points) to 1.7 min (bands at 320 k-points) on 16 vCPUs, summing to 3.0 min.", "BoltzTraP2, band interpolation and Boltzmann transport, 2 runs (16 atoms): 11 s (19 bands, 28 irreducible k-points) and 12 s (22 bands, 44 irreducible k-points) on 4 vCPUs (AMD EPYC).", "Together these used 49 vCPU-minutes."]}}